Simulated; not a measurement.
{"formula": "PdSO4", "space_group": "Cc", "property": "effective masses", "method": {"name": "r²SCAN+rVV10 without spin–orbit coupling or phonons, as the bare bands' conductivity masses, averaged over each edge's carriers at 300 K", "program": "The DFT code and BoltzTraP2 26.3.1"}, "notes": ["The layers lie in the ab plane.", "A carrier's mass is the harmonic mean over directions.", "The distance to the next band is the least at one k-point, among the states within 0.1 eV of the edge.", "Values are capped at 50 mₑ. A heavier mass is only rough, and the interpolation's noise can make it far too light.", "Coordinates of k are in the reciprocal axes of the conventional cell.", "The remaining notes are on the crystal's structure and ground state.", "In our tests on compounds of Rh, Ir, Pd, Pt or Au with oxygen or a halogen, the gap in r²SCAN+rVV10 was typically 30 to 50% narrower than HSE06's, which may itself be too wide."], "caution": "Some of these results are doubtful; see the notes after them.", "values": {"electron_mass_mₑ": 1.3, "electron_masses_by_direction_mₑ": {"along a": 0.89, "along b": 0.89, "normal to the ab plane": "over 50"}, "electron_mass_within_layers_mₑ": 0.89, "electron_density_of_states_mass_mₑ": 4.0, "effective_density_of_conduction_states_at_300_K_per_cm3": 2e+20, "conduction_bottom_at": "Γ", "distance_to_the_next_conduction_band_eV": 0.0, "hole_mass_mₑ": 12, "hole_masses_by_direction_mₑ": {"along a": 8.7, "along b": 8.8, "normal to the ab plane": "over 50"}, "hole_mass_within_layers_mₑ": 8.7, "hole_density_of_states_mass_mₑ": 26, "effective_density_of_valence_states_at_300_K_per_cm3": 3.3e+21, "valence_top_at": "zone-boundary point k = (0, 1, 0)", "distance_to_the_next_valence_band_eV": 0.0}, "structure": {"cell": {"a": 8.608, "b": 8.609, "c": 9.159, "beta": 107.17}, "sites": [["Pd", "4a", 0, 0.0778, 0], ["Pd", "4a", 0.0538, 0.4217, 0.6745], ["S", "4a", 0.2762, 0.1713, 0.5873], ["S", "4a", 0.277, 0.3281, 0.0873], ["O", "4a", 0.1161, 0.2776, 0.9865], ["O", "4a", 0.1781, 0.2212, 0.6876], ["O", "4a", 0.1936, 0.0444, 0.483], ["O", "4a", 0.2581, 0.4569, 0.1886], ["O", "4a", 0.2967, 0.3004, 0.4874], ["O", "4a", 0.3596, 0.2003, 0.1893], ["O", "4a", 0.3721, 0.3789, 0.9847], ["O", "4a", 0.4352, 0.1195, 0.6912]], "relaxed_in": "r²SCAN+rVV10", "starting_structure": "a calculated one from the Open Quantum Materials Database"}, "ground_state": {"method": "r²SCAN+rVV10", "program": "dft", "energy_above_hull_meV_per_atom": 29, "magnetic_order": "none"}, "notes_on_the_results": {"notes": ["Electrons, whose edge lies at Γ: 0.89 mₑ along a, 0.89 along b and 4500 normal to the ab plane, with a harmonic mean of 1.34. Within the layers the harmonic mean is 0.89. Their density-of-states mass, with all bands and valleys, is 4.03 mₑ. Two bands meet at the edge, to within 5 meV.", "Holes, whose edge lies at the zone-boundary point k = (0, 1, 0): 8.65 mₑ along a, 8.81 along b and 71 normal to the ab plane, with a harmonic mean of 12.3. Within the layers the mass runs from 8.65 mₑ along a to 8.81 along b, with a harmonic mean of 8.73. Their density-of-states mass, with all bands and valleys, is 25.6 mₑ. Two bands meet at the edge, to within 5 meV.", "The gap of these bands, 1.32 eV, is well under HSE06's with spin–orbit coupling, 3.00, so their edges may be other states than the real ones, or have other shapes.", "The remaining notes are on the crystal's structure and ground state.", "The crystal's relaxation moved far from the starting structure.", "The crystal lies 29 meV per atom above another structure of this formula, one from OQMD in space group P4_2/m.", "Another structure of this formula, one from the Materials Project in space group C2/c, lies 18 meV per atom below the crystal."], "on_the_method": {"known_error": "We have no test on bands as narrow as its holes', whose masses depend strongly on the functional, and whose real carriers often hop as small polarons."}}, "run_times": {"this_property": ["r²SCAN+rVV10 single point with band energies, 5 runs (24 atoms, 32 k-points): from 16 s (bands at 54 k-points) to 67 s (bands at 320 k-points) on 16 vCPUs (AMD EPYC), summing to 3.5 min.", "r²SCAN+rVV10 single point with band energies (24 atoms, 32 k-points, bands at 1 k-point): 22 s on 4 vCPUs (AMD EPYC).", "BoltzTraP2, band interpolation and Boltzmann transport (24 atoms, 8 bands, 541 irreducible k-points): 6 s on 4 vCPUs (AMD EPYC).", "Together these used 59 vCPU-minutes."]}}